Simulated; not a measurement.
{"formula": "Tm3Ni6Al2", "space_group": "Im-3m", "property": "surface energy and work function", "of": {"face": "(2 1 1)", "terminations": ["Ni6Al2, with 2 Tm at 1.05 Å beneath it as cut", "2 Tm, with 3 Ni at 0.14 Å beneath it as cut"]}, "method": {"name": "r²SCAN on a slab", "program": "our DFT code", "known_error": "In our r²SCAN tests, work functions were 0.2 eV too low on average and up to 0.7 (37 faces of 16 crystals), and five elements' mean surface energies within 21% of measurement; compounds' are untested."}, "notes": ["The slab has no spin, so any moment that Ni would take up at the face is left out.", "The surface stress is rough: in our test on one face of a metal, it went from 0.8 to 1.9 N/m with the mesh and the thickness.", "The slab's two sides differ, so its energy and stress are their means, and any pair of numbers is in the order of the terminations.", "The slab is bare and stoichiometric. A learned potential (PET-OMat) chose its cut and starting positions, from which r²SCAN relaxed it, with its middle held. A reconstruction may have been missed, and no other thickness was tried.", "The remaining notes are on the crystal's structure and ground state.", "Tm is calculated as trivalent, with its 4f electrons held in the core, so their moment and levels are left out. Its PAW file is pslibrary's, regenerated with an added f projector that was set by agreement with VASP."], "values": {"mean_surface_energy_J_per_m2": 1.92, "work_function_eV": [4.13, 3.45], "mean_tensile_surface_stress_averaged_over_directions_N_per_m": 0.8, "outer_atoms_move_out_from_slab_middle_A": [{"Ni": {"least": -0.31, "greatest": -0.21}, "Al": {"least": -0.12, "greatest": 0.07}}, {"Tm": -0.04}]}, "structure": {"cell": {"a": 8.774}, "sites": [["Tm", "12e", 0.2943, 0, 0], ["Ni", "24h", 0, 0.3347, 0.3347], ["Al", "8c", 0.25, 0.25, 0.25]], "relaxed_in": "r²SCAN", "starting_structure": "a calculated one from the Materials Project", "slab": {"atoms": 66, "thickness_A": 10.7, "surface_cell": {"a": 7.6, "b": 12.41, "gamma": 90.0}}}, "ground_state": {"method": "r²SCAN", "program": "our DFT code", "energy_above_hull_meV_per_atom": 0, "magnetic_order_without_4f_moments": "none"}, "notes_on_the_results": {"notes": ["The cut breaks 19.1 Tm–Ni (2.73 to 2.96 Å), 14.8 Ni–Ni (2.53 to 2.90 Å), 10.6 Tm–Al (3.13 Å), 8.5 Ni–Al (2.43 Å) and 7.4 Tm–Tm (3.61 to 3.65 Å) bonds per nm², for the two new faces together.", "Another cut of this face gives 1.89 J/m², as the mean of its two sides.", "Another cut of this face gives 1.94 J/m²."]}, "run_times": {"this_property": ["The learned potential PET-OMat, first guess at the structure, which DFT may not use (22 atoms): 7 s on 4 vCPUs (AMD EPYC).", "The learned potential PET-OMat, screening and relaxations of candidate slabs, 4 runs: from 44 s (at most 112 atoms, 1 face) to 2.4 min (at most 112 atoms, 7 faces) on 16 vCPUs (Intel Xeon), summing to 5.2 min.", "Our DFT code, r²SCAN relaxation in a fixed cell, 5 runs (cell with vacuum): from 47 s (44 atoms, 25 k-points, 4 steps) to 2.0 min (66 atoms, 15 k-points, 5 steps) on 16 vCPUs, summing to 7.7 min.", "Our DFT code, r²SCAN single point, 8 runs: from 47 s (44 atoms, 64 k-points, cell with vacuum) to 3.5 min (66 atoms, 40 k-points, cell with vacuum) on 16 vCPUs, summing to 15 min.", "Together these used 7.5 vCPU-hours.", "These runs were for 5 cuts of its faces together."]}}